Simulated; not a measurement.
{"formula": "C10H7N3S2", "space_group": "P2_1/m", "property": "effective masses", "method": {"name": "r²SCAN+rVV10 without spin–orbit coupling or phonons, as the bare bands' conductivity masses, averaged over each edge's carriers at 300 K", "program": "The DFT code and BoltzTraP2 26.3.1"}, "notes": ["A carrier's mass is the harmonic mean over directions.", "The distance to the next band is the least at one k-point, among the states within 0.1 eV of the edge.", "A density-of-states mass gives the effective density of states at 300 K, and can lie under the conductivity mass where a band isn't parabolic.", "Values are capped at 50 mₑ. A heavier mass is only rough, and the interpolation's noise can make it far too light.", "Coordinates of k are in the reciprocal axes of the conventional cell.", "The remaining notes are on the crystal's structure and ground state.", "In a crystal of molecules, the gap in r²SCAN+rVV10 was typically 35 to 45% narrower than by G₀W₀ in our tests."], "structure": {"cell": {"a": 5.627, "b": 6.899, "c": 12.923, "beta": 98.4}, "sites": [["C", "2e", 0.0193, 0.25, 0.0696], ["C", "2e", 0.1927, 0.25, 0.9123], ["C", "2e", 0.2074, 0.25, 0.2761], ["C", "2e", 0.3388, 0.25, 0.8257], ["C", "2e", 0.6318, 0.25, 0.4138], ["C", "2e", 0.8495, 0.25, 0.4855], ["C", "4f", 0.3129, 0.0739, 0.3101], ["C", "4f", 0.4739, 0.5733, 0.621], ["H", "2e", 0.53, 0.25, 0.8547], ["H", "4f", 0.2284, 0.5605, 0.281], ["H", "4f", 0.2937, 0.1219, 0.7773], ["H", "4f", 0.3856, 0.0609, 0.5944], ["N", "2e", 0.0252, 0.25, 0.5445], ["N", "2e", 0.858, 0.25, 0.986], ["N", "2e", 0.9584, 0.25, 0.8965], ["S", "2e", 0.3127, 0.25, 0.0439], ["S", "2e", 0.9269, 0.25, 0.1928]], "relaxed_in": "r²SCAN+rVV10", "starting_structure": "a measured one from the Crystallography Open Database"}, "values": {"electron_mass_mₑ": 3.2, "electron_masses_by_direction_mₑ": {"along a": 1.4, "along b": 6.7, "normal to the ab plane": 15}, "electron_density_of_states_mass_mₑ": 3.2, "effective_density_of_conduction_states_at_300_K_per_cm3": 1.4e+20, "conduction_bottom_at": "zone-boundary point k = (0.5, 0, −0.5)", "distance_to_the_next_conduction_band_eV": 0.01, "hole_mass_mₑ": 9.7, "hole_masses_by_direction_mₑ": {"along b": 3.7, "at 6° from the normal to the ab plane": 38, "at 6° from a": "over 50"}, "hole_density_of_states_mass_mₑ": 7.5, "effective_density_of_valence_states_at_300_K_per_cm3": 5.1e+20, "valence_top_at": "zone-boundary point k = (0.5, 0, −0.5)", "distance_to_the_next_valence_band_eV": 0.09}, "ground_state": {"method": "r²SCAN+rVV10", "program": "dft", "energy_above_hull_meV_per_atom": 294, "magnetic_order": "none"}, "notes_on_the_results": {"notes": ["Holes, whose edge lies at the zone-boundary point k = (0.5, 0, −0.5): 3.66 mₑ along b, 38.2 at 6° from the normal to the ab plane and 88 at 6° from a, with a harmonic mean of 9.65. Their density-of-states mass, with all bands and valleys, is 7.45 mₑ. At the edge's own wavevector, the next band lies 0.19 eV lower. Among the states within 0.1 eV of the edge, that vertical distance falls to about 0.09 eV.", "The remaining notes are on the crystal's structure and ground state.", "Its volume ends 5% smaller than in the measured structure from which it began. The calculation leaves out thermal and zero-point expansion."], "on_the_method": {"known_error": "We have no test on crystals of molecules or on bands as narrow as its electrons' and holes', whose masses depend strongly on the functional, and whose real carriers often hop as small polarons."}}, "run_times": {"this_property": ["r²SCAN+rVV10 single point with band energies, 5 runs (44 atoms, 24 k-points): from 10 s (bands at 38 k-points) to 35 s (bands at 320 k-points) on 16 vCPUs, summing to 97 s.", "BoltzTraP2, band interpolation and Boltzmann transport (44 atoms, 4 bands, 268 irreducible k-points): 4 s on 4 vCPUs (AMD EPYC).", "Together these used 26 vCPU-minutes."]}}